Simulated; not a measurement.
{"formula": "SrAmHfTiO6", "space_group": "F-43m", "property": "plasma frequency and Fermi velocity", "method": {"name": "r²SCAN+U (U = 1.4 eV on Ti)", "program": "The DFT code and BoltzTraP2 26.3.1", "known_error": "In our tests on 28 metals, its plasma frequencies missed the measured ones by 13% in the median and were mostly too high, most of all in the magnets Fe and FeSn, at 1.7 and 2.6 times the measured."}, "notes": ["BoltzTraP2 interpolated the bands from 145 irreducible k-points. The sums over the Fermi surface are at 300 K, without spin–orbit coupling. The plasma frequency is Drude's, unscreened. All electrons are taken to have one mean free path λ, which isn't calculated. Correlations that make electrons heavier are left out.", "In reality an actinide's 5f bands are much changed by spin–orbit coupling and by correlation, which are left out, so these figures are only a rough guide wherever those bands reach the Fermi level.", "These figures depend on the U, and this method can leave a real Mott insulator metallic.", "These are the figures of the magnetic order that is given, and can change much with that order.", "The remaining notes are on the crystal's structure and ground state.", "Nearly all the compounds of Am from which the hull is built are copies of like elements' compounds, so a missing competing phase is likelier than usual.", "A partly filled 5f shell has several states in r²SCAN, and a calculation can end in one that is up to 0.1 eV per atom above the lowest, with another gap and another ranking of the magnetic orders. In our tests against measurement, r²SCAN bound trivalent americium too weakly, by about 0.8 eV for each Am atom, and tetravalent by 0.4. So it can make americium divalent where it really isn't.", "The ground state's moments on americium are the spins alone, without the orbital moments that spin–orbit coupling brings. In trivalent americium, the usual kind, the orbital moment cancels the spin, so americium may really have no moment.", "r²SCAN puts the filled 5f levels of americium too high and the empty ones too low, which can close a gap, and then makes its magnetic order unreliable.", "r²SCAN+U can choose the wrong magnetic order, or give one to a crystal that really has none."], "caution": "Some of these results are doubtful; see the notes after them.", "structure": {"cell": {"a": 8.028}, "sites": [["Sr", "4a", 0, 0, 0], ["Am", "4b", 0.5, 0.5, 0.5], ["Hf", "4c", 0.25, 0.25, 0.25], ["Ti", "4d", 0.75, 0.75, 0.75], ["O", "24g", 0.506, 0.25, 0.25]], "relaxed_in": "r²SCAN+U (U = 1.4 eV on Ti)", "starting_structure": "a guess, made by putting other elements into another crystal's structure, with its cell estimated from like compounds, by learned potentials and a fit to DFT's volumes"}, "values": {"plasma_frequency_eV": 0.43, "rms_fermi_velocity_1e5_m_per_s": 1.36, "resistivity_times_mean_free_path_1e-16_ohm_m2": 428, "spin_polarisation_of_current_percent": 100}, "ground_state": {"method": "r²SCAN+U", "program": "dft", "energy_above_hull_meV_per_atom": 54, "magnetic_order": "ferromagnetic"}, "notes_on_the_results": {"notes": ["The mean plasma frequency is 0.43 eV for the majority spin and 0.01 eV for the minority spin, which add in squares. In these sums the two spins have 0.05 and 0.00 states per eV and atom. With one relaxation time, the current's spin polarisation is 100%, in favour of the majority spin.", "In this method it has few carriers, whose number rests on a slight overlap of the bands, so these figures are only rough.", "The remaining notes are on the crystal's structure and ground state.", "The crystal comes out as a metal with its U, which suits insulators: a U favours moments, and an order of charges or orbitals that would open a gap can be missed.", "Spin–orbit coupling takes the ground state's density of states at the Fermi level from 0.07 to 0.32 per eV per atom."]}, "run_times": {"this_property": ["r²SCAN+U single point with band energies (10 atoms, 864 k-points, bands at 29 k-points, spin-polarised): 2.1 min on 4 vCPUs (Intel Xeon).", "r²SCAN+U single point with band energies, 4 runs (10 atoms, 864 k-points, spin-polarised): from 37 s (bands at 72 k-points) to 1.8 min (bands at 320 k-points) on 16 vCPUs (Intel Xeon), summing to 4.5 min.", "BoltzTraP2, band interpolation and Boltzmann transport, 3 runs (10 atoms, 13 bands): from 8 s (29 irreducible k-points) to 8 s (145 irreducible k-points) on 4 vCPUs (AMD EPYC), summing to 24 s.", "Together these used 83 vCPU-minutes."]}}